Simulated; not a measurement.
{"formula": "TiAgZn4", "space_group": "P6/mmm", "property": "orbital make-up of the electronic states", "method": {"name": "r²SCAN, with Löwdin's projections of the states", "program": "our DFT code", "known_error": "In our tests on 61 crystals, our DFT code and VASP agreed within 0.05 eV on a centre and 1 point on a share nine times in ten, but another choice of orbitals often changes a share by 10 to 60% of itself, and typically moves a centre by 0.1 eV, or by 0.3 for an early metal's d and 0.7 for a metal's p."}, "notes": ["Our DFT code projects the states on free atoms' orbitals, made orthogonal by Löwdin's method, and our own script averages over energy, so counts and shares are approximate.", "A shell's centre is the mean energy of the middle 80% of its filled states, over all its element's atoms, and its marks are the means around their 10% and 90% points. Its count includes its share of the bonds, so a formally empty shell has one too.", "In our tests against measurement (in arXiv:1505.05245 and arXiv:2007.11150), r²SCAN put the d states of Zn and Cd 1.6 to 3.2 eV too high.", "Energies are from the Fermi level, and states are counted down to −12 eV, or −17 for Ti 3d and Zn 3d. A shell may have gaps between its marks, so its centre is a mean and needn't be a level. Weight in a distant band can pull a mark far out, and the centre too.", "Densities of states are of both spins, and are converged to about 5%, except beside narrow peaks and in dips. Those at the Fermi level are averaged over about 0.1 eV, so beside a steep edge they take in its tail.", "The rest of the states lies in shells that aren't named, such as most elements' outer s, or in no orbital, as between the atoms. Most metals' empty p shells aren't projected on, so their neighbours' counts and shares take in part of that weight."], "caution": "The crystal's structure or ground state is in some doubt; see the notes after the results.", "values": {"filled_shells": {"Ti 3d": {"electrons_per_atom": 3.4, "centre_eV": -1.47, "lower_mark_eV": -5.2, "upper_mark_eV": -0.2}, "Ag 4d": {"electrons_per_atom": 9.8, "centre_eV": -5.15, "lower_mark_eV": -6.2, "upper_mark_eV": -4.1}, "Zn 3d": {"electrons_per_atom": 10.0, "centre_eV": -7.62, "lower_mark_eV": -8.2, "upper_mark_eV": -7.0}}, "states_at_the_fermi_level_per_eV_per_atom": 0.47, "mean_states_per_eV_per_atom_in_ranges_from_the_fermi_level": {"−1.5 to 0 eV": 0.46, "−0.3 to 0 eV": 0.47, "0 to 0.3 eV": 0.48, "0 to 1.5 eV": 0.55}, "shares_at_the_fermi_level_percent": {"Ti 3d": 64, "Ag 4d": 3, "Zn 3d": 1, "the rest": 31}, "states_at_the_fermi_level_per_eV_per_atom_of_its_element": {"Ti 3d": 1.79, "Ag 4d": 0.079, "Zn 3d": 0.01}}, "structure": {"cell": {"a": 4.25, "c": 5.802}, "sites": [["Ti", "1a", 0, 0, 0], ["Ag", "1b", 0, 0, 0.5], ["Zn", "4h", "1/3", "2/3", 0.2381]], "relaxed_in": "r²SCAN", "starting_structure": "a calculated one from the Alexandria database"}, "ground_state": {"method": "r²SCAN", "program": "our DFT code", "energy_above_hull_meV_per_atom": 44, "magnetic_order": "ferromagnetic", "kind_of_order_is_decided_in_this_method": false}, "notes_on_the_results": {"notes": ["Within 1.5 eV of the Fermi level the density of states, per eV and atom and averaged over about 0.1 eV, is highest (0.92) at +1.25 eV. Within 1.5 eV of the Fermi level it is lowest (0.35) at +0.75 eV.", "The remaining notes are on the crystal's structure and ground state.", "The magnetic order is undecided, since the lowest states are too close to rank with confidence. DFT often gives a metal weak moments that the real one lacks, so this one's may not be real."]}, "run_times": {"this_property": ["Our DFT code, r²SCAN single point with density of states, 3 runs (6 atoms, 3,888-point k-mesh for the density of states, spin-polarised): from 26 s to 39 s (both of those: 600 k-points) on 16 vCPUs (AMD EPYC), summing to 98 s."]}}